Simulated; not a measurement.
{"film": "amorphous In–Hf oxide (In:Hf = 5:1)", "atoms_in_a_cell": {"In": 50, "Hf": 10, "O": 95}, "method": "Plane-wave PAW calculations in our DFT code, on periodic amorphous cells of 52 to 72 metal atoms, which a learned potential quenched and r²SCAN relaxed. The other methods are single points there, and the nuclei are at rest. DD-PBE0 has 1/ε∞ of exact exchange, and HISS is a double range-separated hybrid. DD-RSH-CAM has Thomas and Fermi's range here, counting any filled outer d shells, which isn't fitted to ε(q) as the published method's is. In the gaps that share is 0.243 and that range 1.26 Å⁻¹, while for ε∞ DD-PBE0's share is 1.11 over r²SCAN's ε∞ of the cell. The structures are from the one k-point (¼, ¼, ¼), and the levels and masses from a 2×2×2 mesh that includes Γ. Permittivities are by perturbation theory, with the field on a shifted 2×2×2 mesh in r²SCAN, and at that one k-point in DD-PBE0, which lowered a hybrid's ε∞ by 1% in a cell of InGaZnO₄. The middle of the smooth cutoff is at 540 eV, or 510 in the hybrids and 570 in TASK, and the ageing's trials were at 330.", "film's_making": "The film is modelled by 6 cubic and periodic cells of 155 atoms, with no surface and no hydrogen of their own. They're fully oxidised (In at +3, Hf at +4), so no cation dopes them, and they have no carriers. A learned potential cooled each from a melt, at 30 K/ps from 1,900 to 700 K, at no pressure. Its cations began mixed at random, and cells so small can't show whether they would separate. 5 more of this film's cells were dropped for beginning to crystallise. r²SCAN relaxed the cells to zero pressure, though a cube keeps a shear stress, mostly of 1 to 2 GPa, and aged them: it put a vacancy (neutral, and +2) or a proton at each O, or a hydride beside each metal atom, relaxed, undid that and relaxed again, and kept forms that were over 0.04 eV lower with no O–O or metal–metal bond. A wider search can still find lower ones. A sputtered or ALD film isn't made so, and its structure may differ.", "definitions": "The gap is from the highest filled level to the lowest empty one. The former is a localised tail state, so it isn't a Tauc gap. An edge's zero is the electrostatic potential within 0.5 Å of the O nuclei, less the free atom's, as a mean. It depends on the PAW datasets, so only changes between films in one method mean anything. Those aren't band offsets, since the zero moves with O's neighbours, as a core level does. The mass is the mean of three at the conduction band's minimum, with no carriers. The ions' part is harmonic and at fixed strain, and one soft mode can raise it greatly, so a film's is its cells' median. A metal atom is bonded to each O within 2.65 Å for In and 2.75 Å for Hf. The number of atoms that a state is spread over is the inverse of the sum of their shares' squares. Bragg strength is the mean of the three largest |⟨exp(ik·r)⟩|², and crystal-like atoms are counted by Steinhardt's q₆, each for the more ordered of the cations and the anions. A cell that passed 0.35 or 25% was dropped.", "known_errors": "The following tests are of the same methods in amorphous In–Ga–Zn oxides, and not in this film. In one cell of InGaZnO₄, Γ alone gave gaps within 0.05 eV (1.1%) of this mesh's in r²SCAN, TASK, HSE06, PBE0, DD-RSH-CAM and G₀W₀, and finer meshes raised r²SCAN's ε∞ by 0.4%. G₀W₀'s gap there, at Γ, was 21% wider from HSE06 than from r²SCAN. Before any ageing, eight cells of InGaZnO₄ that were three times as large had mean gaps at Γ 11 ± 4% narrower in r²SCAN and 7 ± 2% in HSE06 than eight of 168 atoms (with standard errors). So the gap isn't converged in size, probably since a larger cell holds a deeper tail state. In r²SCAN those cells were 1.3 ± 0.8% denser, and their mean bonds 0.1 to 0.2% longer. For ten cells drawn at random across the films, r²SCAN in VASP (at 600 eV, with its own PAW datasets) gave gaps at Γ 1.2 to 2.7% narrower than our DFT code's, and pressures of 0.8 to 1.1 GPa, which our DFT code's stiffnesses turn into 0.8 to 1.2% more volume. With harder datasets, at 750 eV and Γ alone, one of them had −0.6 GPa.", "lab_check": "Measured amorphous oxides with Sn, Si or Mg were compared with the nearest of our films, or with a mean of two. Films with W, Al, Hf or any other added cation weren't checked, nor were any masses, edges or permittivities. Four densities, of In–Si and In–Sn oxides, were 7.2% off in r²SCAN (root mean square), and their changes by 60% of the measured ones, which misses our bars of 5 and 50%. In–Si's three were 5 to 9% too high and In–Sn's 4% too low, but they were measured in different ways. With no bar set, ours were 16 and 21% denser than an ALD Sn–Zn oxide and SnO₂ from solution. The peaks of nine In–O, Sn–O and Zn–O bond lengths were 0.8% off (root mean square), within our bar of 2%. Against six measured gaps of oxides with Sn or Mg, HSE06's were 17 to 45% too narrow (31% on average), which misses our bar of 15%, r²SCAN's 63% and TASK's 36%, while DD-RSH-CAM's were on average 18% too wide. HISS's and DD-PBE0's were 12 and 15% off, either way (root mean squares). No method gave the changes from film to film better than guessing none, though the papers' ways of reading a gap differ by about as much as their films do. A measured gap is an extrapolated onset, which leaves out the tail states that set these.", "network_in_r²SCAN": {"percent_of_atoms_by_their_number_of_bonds": {"In": {"4": 0, "5": 33, "6": 64, "7": 3}, "Hf": {"5": 2, "6": 63, "7": 33, "8": 2}, "O": {"2": 0, "3": 34, "4": 65, "5": 1}}, "bonds'_quartiles_Å": {"In–O": [2.116, 2.172, 2.243], "Hf–O": [2.058, 2.119, 2.191]}, "percent_of_linked_polyhedra_that_share": {"a corner": 65, "an edge": 33, "a face": 2}, "radius_of_a_cell's_widest_void_to_the_nuclei_Å": 2.4, "Bragg_strength": 0.28, "percent_of_crystal-like_atoms": 10, "mean_Bader_charges_e": {"In": 1.94, "Hf": 2.7, "O": -1.3}}, "edge_states_in_HSE06": {"highest_filled": {"atoms_that_it_is_spread_over": 11, "percent_on": {"In": 6, "Hf": 1, "O": 94}}, "lowest_empty": {"atoms_that_it_is_spread_over": 134, "percent_on": {"In": 42, "Hf": 2, "O": 55}}}, "warnings_on_these_values": ["permittivities: soft_polar_mode (in 6 of 6 cells)", "DD-PBE0's ε∞: coarse_field_mesh (in 6 of 6 cells)"], "values": {"gap, in eV": {"mean": {"r²SCAN": 1.59, "TASK": 2.49, "HSE06": 2.52, "HISS": 3.42, "DD-PBE0": 3.16, "DD-RSH-CAM": 3.86}, "standard_deviation_over_cells": {"r²SCAN": 0.03, "TASK": 0.04, "HSE06": 0.03, "HISS": 0.03, "DD-PBE0": 0.03, "DD-RSH-CAM": 0.03}}, "valence edge against a reference at the O atoms, in eV": {"mean": {"r²SCAN": -10.52, "TASK": -11.07, "HSE06": -11.22, "HISS": -12.25, "DD-PBE0": -11.58, "DD-RSH-CAM": -12.32}, "standard_deviation_over_cells": {"r²SCAN": 0.03, "TASK": 0.02, "HSE06": 0.02, "HISS": 0.03, "DD-PBE0": 0.02, "DD-RSH-CAM": 0.02}}, "conduction edge against a reference at the O atoms, in eV": {"mean": {"r²SCAN": -8.94, "TASK": -8.58, "HSE06": -8.7, "HISS": -8.83, "DD-PBE0": -8.42, "DD-RSH-CAM": -8.46}, "standard_deviation_over_cells": {"r²SCAN": 0.02, "TASK": 0.02, "HSE06": 0.02, "HISS": 0.02, "DD-PBE0": 0.02, "DD-RSH-CAM": 0.02}}, "electron's effective mass, in m₀": {"mean": {"r²SCAN": 0.25, "TASK": 0.298, "HSE06": 0.264}, "standard_deviation_over_cells": {"r²SCAN": 0.005, "TASK": 0.007, "HSE06": 0.006}}, "optical permittivity ε∞": {"mean": {"r²SCAN": 4.5, "DD-PBE0": 4.11}, "standard_deviation_over_cells": {"r²SCAN": 0.06, "DD-PBE0": 0.06}}, "ions' part of the static permittivity": {"median": {"r²SCAN": 14.0}, "standard_deviation_over_cells": {"r²SCAN": 1.8}}, "density, in g/cm³": {"mean": {"r²SCAN": 7.47}, "standard_deviation_over_cells": {"r²SCAN": 0.12}}, "mean In–O bond, in Å": {"mean": {"r²SCAN": 2.194}, "standard_deviation_over_cells": {"r²SCAN": 0.007}}, "mean Hf–O bond, in Å": {"mean": {"r²SCAN": 2.135}, "standard_deviation_over_cells": {"r²SCAN": 0.012}}, "mean number of bonds of In": {"mean": {"r²SCAN": 5.7}, "standard_deviation_over_cells": {"r²SCAN": 0.11}}, "mean number of bonds of Hf": {"mean": {"r²SCAN": 6.35}, "standard_deviation_over_cells": {"r²SCAN": 0.1}}, "mean number of bonds of O": {"mean": {"r²SCAN": 3.67}, "standard_deviation_over_cells": {"r²SCAN": 0.06}}}, "ageing_in_r²SCAN": {"trials": 4396, "distinct_lower_forms_found,_summed_over_their_rounds": 21, "lower_forms_taken": 11, "each_cell's_fall_in_energy_eV": [0.59, 0.14, 0.18, 0.8, 0.4, 0.19], "like_trials_afterwards_at_random_sites": 144, "falls_of_over_0.04_eV_in_those": []}, "note_on_the_runs": "A run of the ageing, or of its test, holds up to about 50 relaxations, of which only the longest gives the steps and atoms below. A figure in a warning there is one run's.", "run_times": ["anneals by molecular dynamics, and relaxations with a learned potential, and not DFT, 10 runs (155 atoms): 74 to 717 s each on one shared H100.", "r²SCAN relaxation of the atoms and the volume, in our DFT code, 16 runs (155 atoms): 48 to 208 s each on 16 vCPUs (AMD EPYC, Intel Xeon).", "rough r²SCAN relaxations that age the cell, in our DFT code, 1470 runs (154 to 156 atoms): 96 to 2,553 s each on 8 vCPUs (AMD EPYC, Intel Xeon).", "r²SCAN relaxations of the ageing's lower forms, in our DFT code, 10 runs (155 atoms): 36 to 214 s each on 16 vCPUs (AMD EPYC, Intel Xeon).", "permittivities by perturbation theory, in r²SCAN and then DD-PBE0, in our DFT code, 6 runs (155 atoms): 84 to 113 s each on one H100.", "single points in r²SCAN, TASK, HSE06, HISS, DD-PBE0, DD-RSH-CAM, with the search for lower states, in our DFT code, 6 runs (155 atoms): 194 to 221 s each on one H100.", "effective masses by perturbation theory, in r²SCAN, TASK and HSE06, in our DFT code, 6 runs (155 atoms): 22 to 29 s each on one H100.", "r²SCAN relaxations that test the cell's ageing, in our DFT code, 6 runs (154 to 156 atoms): 3,363 to 5,163 s each on 16 vCPUs (Intel Xeon)."]}